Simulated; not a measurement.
{"formula": "C16H17NO4", "space_group": "P2_1", "property": "band gap", "method": {"name": "HSE06, without phonons or spin–orbit coupling, but for the values that name the coupling", "program": "dft", "known_error": "In our tests on crystals of molecules or rare-gas atoms, HSE06's gap was 2 to 4.6 eV narrower than our G₀W₀'s and 3.8 narrower than one measured band gap, though 0.3 above one edge of absorption."}, "notes": ["HSE06's band edges were sought on its k-mesh, at points where the ground state's bands lie at or near their edges, and where its own levels pointed to a narrower gap. So a place that symmetry doesn't fix is usually taken from those bands, and is only rough.", "Coordinates of k are in the reciprocal axes of the conventional cell."], "values": {"band_gap_eV": 4.53, "gap_type": "indirect", "valence_top_at": "zone-boundary point k = (0.5, 0, 0)", "conduction_bottom_at": "near k = (0, 0.3, 0)", "least_direct_gap_eV": 4.58, "least_direct_gap_at": "Γ", "band_gap_with_spin_orbit_eV": 4.53}, "structure": {"cell": {"a": 6.676, "b": 8.521, "c": 11.991, "beta": 91.22}, "sites": [["C", "2a", -0.0075, 0, 0.1609], ["C", "2a", 0.0161, 0.9496, 0.8761], ["C", "2a", 0.0818, 0.0776, 0.2629], ["C", "2a", 0.1239, 0.8743, 0.9744], ["C", "2a", 0.1055, 0.4782, 0.4656], ["C", "2a", 0.157, 0.9757, 0.0772], ["C", "2a", 0.1598, 0.5715, 0.3761], ["C", "2a", 0.2476, 0.3845, 0.52], ["C", "2a", 0.2785, 0.0912, 0.2835], ["C", "2a", 0.3469, 0.906, 0.1309], ["C", "2a", 0.357, 0.5699, 0.3391], ["C", "2a", 0.4335, 0.6812, 0.2539], ["C", "2a", 0.4442, 0.3824, 0.4833], ["C", "2a", 0.4392, 0.0274, 0.2096], ["C", "2a", 0.4623, 0.8617, 0.0263], ["C", "2a", 0.4981, 0.4736, 0.3932], ["H", "2a", -0.047, 0.4817, 0.4951], ["H", "2a", -0.0221, 0.1258, 0.3225], ["H", "2a", 0.0462, 0.8814, 0.8007], ["H", "2a", 0.0836, 0.3904, 0.8179], ["H", "2a", 0.0512, 0.7632, 0.9943], ["H", "2a", 0.0489, 0.6474, 0.3368], ["H", "2a", 0.127, 0.5731, 0.8752], ["H", "2a", 0.1445, 0.443, 0.1094], ["H", "2a", 0.197, 0.1254, 0.8301], ["H", "2a", 0.1537, 0.721, 0.1862], ["H", "2a", 0.2033, 0.0915, 0.0472], ["H", "2a", 0.2081, 0.3145, 0.5917], ["H", "2a", 0.3296, 0.1513, 0.3585], ["H", "2a", 0.3492, 0.9745, 0.6357], ["H", "2a", 0.4385, 0.4768, 0.7405], ["H", "2a", 0.4448, 0.809, 0.4748], ["H", "2a", 0.4956, 0.6225, 0.8394], ["O", "2a", 0.0646, 0.1101, 0.862], ["O", "2a", 0.3302, 0.8389, 0.941], ["O", "2a", 0.3603, 0.3449, 0.9852], ["O", "2a", 0.3836, 0.2047, 0.752], ["N", "2a", 0.2982, 0.761, 0.1912]], "relaxed_in": "r²SCAN+rVV10", "starting_structure": "a measured one from the Crystallography Open Database"}, "ground_state": {"method": "r²SCAN+rVV10", "program": "dft", "energy_above_hull_meV_per_atom": 190, "band_gap_eV": 3.65, "magnetic_order": "none"}, "notes_on_the_results": {"notes": ["Spin–orbit coupling doesn't change the gap in r²SCAN on this structure, and so is taken not to change HSE06's.", "The remaining notes are on the crystal's structure and ground state.", "Its volume ends 8% smaller than in the measured structure from which it began. The calculation leaves out thermal and zero-point expansion."]}, "run_times": {"this_property": ["HSE06 single point with band energies (76 atoms, 12 k-points, bands at 9 k-points): 2.2 min on 32 vCPUs (Intel Xeon).", "r²SCAN single point, 2 runs (76 atoms): 7 s (18 k-points) and 26 s (72 k-points) on 16 vCPUs (AMD EPYC).", "r²SCAN single point with band energies, 2 runs (76 atoms, 18 k-points): 30 s (bands at 48 k-points) and 59 s (bands at 42 k-points) on 16 vCPUs.", "r²SCAN+SOC single point with band energies (76 atoms, 18 k-points, with a search for the band edges over many further k-points): 4.8 min on 16 vCPUs (Intel Xeon).", "Together these used 3.0 vCPU-hours.", "Of these, the runs added for a study of the band edges with spin–orbit coupling (methods run: r²SCAN, r²SCAN+SOC) used 1.8 vCPU-hours.", "A calculation may also rest on runs that weren't added for it."]}}